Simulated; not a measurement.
{"material": "amorphous La₀.₇Ta₀.₃O₁.₈ on Ge", "family": "amorphous insulators on silicon, germanium and other cubic channels", "design": {"channel": "Ge", "host": "La", "guest": "Ta", "share": 0.3, "nitrogen": 0}, "what": "one cell of amorphous La₀.₇Ta₀.₃O₁.₈", "formula": "La24Ta10O61", "method": "Quenched from the melt with the learned potential PET-MAD, which also gave the vibrations, and relaxed with its cell in r²SCAN (our DFT code). The gap with vibrations is from one snapshot, so its difference from the gap at rest is noisy. A gap is at Γ. It passes over one filled level for every 20 anions, and up to as many empty ones that are spread over fewer than ten atoms. The optical permittivity is from r²SCAN in VASP.", "check_against_measurements": {"summary": "This method failed its check, against internal photoemission from one group on 12 channels and photoemission from seven groups on silicon. Between channels, a change in the insulator's conduction edge over the channel's valence edge was 0.68 eV off (root mean square), where 0.5 was allowed and predicting no change gives 0.70. A change of insulator was 0.69 eV off for electrons, against 0.64, and 0.87 for holes, against 0.92. Without silica, both were about twice as far off as predicting no change. Against internal photoemission, the conduction edges of insulators other than silica lay 0.5 eV too low on silicon, on average, and 0.5 eV too high on germanium. Barriers for holes were 0.7 eV too high on average, and Al₂O₃'s and HfO₂'s on silicon 0.9 to 2.3 eV too high. Nine of the alloy channels weren't compared, SiGe among them. The channel's gap, which the barrier for electrons subtracts, is unchecked, as are the density, the permittivity and the bonds.", "properties": {}}, "caveats": ["By our own rule, a cell is partly crystallised if its cations' strongest Bragg peak is over half a perfect crystal's. Glassy ones have 0.15 to 0.4 of it, and some lie between.", "The hybrid's gaps of these glasses can miss those of real films by about 2 eV either way. Silica's is 9.9 eV against a measured 8.9 (Afanas'ev and Stesmans, 2000)."], "quench_ps": 14.4, "partly_crystallised": false, "density_g_cm3": 6.582, "optical_permittivity_zz": 4.016, "gap_ev": {"r2scan": 4.131, "hse06": 5.173, "dielectric_dependent_pbe0": 5.911, "dielectric_dependent_pbe0_with_vibrations": 5.287}, "cations": {"La": {"anions_around": 7.083, "median_bond_angstrom": 2.493}, "Ta": {"anions_around": 5.4, "median_bond_angstrom": 1.962}}, "largest_force_left_ev_angstrom": 0.012, "structure_from_learned_potential": {"lattice_angstrom": [[11.51, 0.0, 0.0], [0.0, 11.51, 0.0], [0.0, 0.0, 11.51]], "sites_fractional": [["O", 0.6764, 0.7294, 0.7108], ["La", 0.639, 0.8132, 0.1176], ["O", 0.8978, 0.5795, 0.6488], ["O", 0.7146, 0.1174, 0.0866], ["Ta", 0.8675, 0.0257, 0.0529], ["O", 0.3975, 0.3196, 0.7723], ["O", 0.9724, 0.7217, 0.9353], ["O", 0.5898, 0.4759, 0.3559], ["La", 0.5415, 0.4423, 0.1437], ["O", 0.9497, 0.1811, 0.0861], ["La", 0.7254, 0.141, 0.627], ["La", 0.077, 0.3667, 0.0371], ["La", 0.2319, 0.8667, 0.7314], ["O", 0.8294, 0.3845, 0.4383], ["O", 0.2569, 0.6962, 0.8703], ["La", 0.4999, 0.6809, 0.3753], ["O", 0.7057, 0.9615, 0.7317], ["La", 0.0083, 0.7538, 0.1309], ["Ta", 0.0081, 0.676, 0.5625], ["O", 0.41, 0.1434, 0.555], ["O", 0.0183, 0.9563, 0.0474], ["O", 0.4211, 0.7653, 0.7164], ["O", 0.0501, 0.9093, 0.3444], ["O", 0.4146, 0.2804, 0.052], ["La", 0.6974, 0.5678, 0.6068], ["O", 0.1643, 0.6723, 0.2977], ["Ta", 0.1076, 0.6339, 0.8807], ["Ta", 0.3406, 0.2375, 0.1884], ["La", 0.0922, 0.0726, 0.2103], ["O", 0.8468, 0.9776, 0.2132], ["O", 0.4552, 0.184, 0.2923], ["O", 0.8102, 0.0258, 0.4726], ["O", 0.9784, 0.4319, 0.2366], ["La", 0.3438, 0.149, 0.8845], ["La", 0.8696, 0.8291, 0.786], ["O", 0.3687, 0.5643, 0.4727], ["La", 0.7437, 0.137, 0.2919], ["O", 0.4851, 0.9811, 0.0753], ["O", 0.3491, 0.8447, 0.3827], ["La", 0.6224, 0.026, 0.916], ["O", 0.21, 0.8777, 0.1902], ["O", 0.5902, 0.6309, 0.1802], ["O", 0.4791, 0.9934, 0.7689], ["O", 0.4029, 0.7625, 0.0763], ["Ta", 0.1892, 0.8155, 0.3614], ["La", 0.2166, 0.4804, 0.3685], ["O", 0.9435, 0.6515, 0.4163], ["O", 0.3731, 0.3944, 0.2603], ["O", 0.0765, 0.3527, 0.4639], ["O", 0.6271, 0.1687, 0.4519], ["O", 0.9106, 0.8176, 0.577], ["Ta", 0.3376, 0.9101, 0.0784], ["O", 0.3065, 0.3427, 0.5168], ["La", 0.8029, 0.8369, 0.3913], ["La", 0.9989, 0.0154, 0.536], ["O", 0.1477, 0.7981, 0.5241], ["O", 0.0266, 0.9582, 0.7371], ["O", 0.1776, 0.2757, 0.2138], ["O", 0.1092, 0.5766, 0.0391], ["O", 0.5963, 0.4496, 0.9273], ["O", 0.7252, 0.3697, 0.1654], ["O", 0.7853, 0.895, 0.9869], ["O", 0.8257, 0.7245, 0.2013], ["La", 0.4777, 0.0083, 0.4116], ["La", 0.4648, 0.6655, 0.8893], ["O", 0.0714, 0.7205, 0.7331], ["La", 0.779, 0.5436, 0.2876], ["La", 0.2941, 0.4884, 0.6616], ["La", 0.9918, 0.3887, 0.6699], ["O", 0.6414, 0.3571, 0.648], ["La", 0.7759, 0.2888, 0.9829], ["O", 0.9233, 0.1868, 0.6461], ["O", 0.558, 0.8785, 0.5437], ["O", 0.2917, 0.0821, 0.1429], ["Ta", 0.9594, 0.3311, 0.3619], ["O", 0.9476, 0.1719, 0.3359], ["O", 0.1763, 0.2191, 0.9484], ["Ta", 0.5616, 0.86, 0.7043], ["O", 0.5767, 0.8164, 0.8977], ["O", 0.122, 0.4888, 0.8115], ["O", 0.1251, 0.5523, 0.5622], ["O", 0.6124, 0.8861, 0.3036], ["O", 0.8409, 0.0972, 0.8954], ["O", 0.5005, 0.5238, 0.7243], ["La", 0.0323, 0.1377, 0.8265], ["O", 0.9423, 0.3375, 0.8801], ["O", 0.2768, 0.9428, 0.9327], ["La", 0.5013, 0.3297, 0.4499], ["O", 0.1636, 0.2918, 0.6841], ["O", 0.6899, 0.6704, 0.4398], ["Ta", 0.5498, 0.3715, 0.7877], ["O", 0.2355, 0.0805, 0.7132], ["O", 0.6204, 0.2257, 0.8424], ["Ta", 0.2559, 0.1892, 0.5814], ["O", 0.1772, 0.1092, 0.4657]]}, "structure_after_r2scan": {"lattice_angstrom": [[11.908, 0.513, 0.741], [0.513, 11.498, -0.083], [0.741, -0.083, 11.344]], "sites_fractional": [["O", 0.6158, 0.7518, 0.7666], ["La", 0.6599, 0.7911, 0.141], ["O", 0.8941, 0.568, 0.6277], ["O", 0.7161, 0.1307, 0.1133], ["Ta", 0.8607, 0.0154, 0.0685], ["O", 0.4068, 0.3214, 0.7691], ["O", 0.9543, 0.7188, 0.9436], ["O", 0.5763, 0.4549, 0.3502], ["La", 0.5111, 0.4879, 0.1384], ["O", 0.9326, 0.1562, 0.1093], ["La", 0.7057, 0.149, 0.6357], ["La", 0.0926, 0.3769, 0.0023], ["La", 0.2235, 0.8568, 0.6649], ["O", 0.8425, 0.3268, 0.357], ["O", 0.248, 0.6788, 0.8015], ["La", 0.4941, 0.6577, 0.4184], ["O", 0.7056, 0.9623, 0.7639], ["La", 0.9992, 0.7429, 0.1541], ["Ta", 0.0054, 0.6724, 0.558], ["O", 0.4075, 0.1268, 0.5306], ["O", 0.0063, 0.9313, 0.0361], ["O", 0.4147, 0.8423, 0.7112], ["O", 0.0952, 0.8749, 0.2759], ["O", 0.3816, 0.3097, 0.0257], ["La", 0.6933, 0.5848, 0.6554], ["O", 0.2718, 0.6697, 0.292], ["Ta", 0.0956, 0.6453, 0.8696], ["Ta", 0.3348, 0.2469, 0.1709], ["La", 0.1281, 0.0462, 0.1366], ["O", 0.8263, 0.9461, 0.2233], ["O", 0.4383, 0.1789, 0.271], ["O", 0.8098, 0.029, 0.4783], ["O", 0.9813, 0.4127, 0.1832], ["La", 0.3471, 0.1395, 0.8707], ["La", 0.88, 0.8611, 0.7993], ["O", 0.3602, 0.5301, 0.4913], ["La", 0.7728, 0.1463, 0.3164], ["O", 0.5289, 0.9604, 0.1359], ["O", 0.3415, 0.8355, 0.4582], ["La", 0.6217, 0.055, 0.9567], ["O", 0.3158, 0.9177, 0.2459], ["O", 0.5803, 0.635, 0.2246], ["O", 0.5208, 0.0796, 0.7441], ["O", 0.4531, 0.7477, 0.0603], ["Ta", 0.2251, 0.8153, 0.3509], ["La", 0.203, 0.4919, 0.3819], ["O", 0.0174, 0.6407, 0.3949], ["O", 0.358, 0.3953, 0.2524], ["O", 0.0494, 0.3643, 0.4362], ["O", 0.6324, 0.199, 0.4667], ["O", 0.8881, 0.8034, 0.5795], ["Ta", 0.3935, 0.9053, 0.0738], ["O", 0.2748, 0.3205, 0.5076], ["La", 0.7651, 0.8316, 0.4214], ["La", 0.9951, 0.0167, 0.5114], ["O", 0.124, 0.8032, 0.5015], ["O", 0.0339, 0.9598, 0.7083], ["O", 0.1704, 0.2653, 0.2096], ["O", 0.1271, 0.6002, 0.0259], ["O", 0.5347, 0.505, 0.9282], ["O", 0.7035, 0.4283, 0.1172], ["O", 0.7656, 0.9038, 0.998], ["O", 0.8233, 0.6989, 0.2306], ["La", 0.4571, 0.9896, 0.3677], ["La", 0.4347, 0.6958, 0.8582], ["O", 0.0502, 0.7243, 0.7216], ["La", 0.7601, 0.5106, 0.2855], ["La", 0.2881, 0.4715, 0.6725], ["La", 0.9911, 0.3788, 0.6579], ["O", 0.6689, 0.3795, 0.6939], ["La", 0.7868, 0.2887, 0.9911], ["O", 0.923, 0.1872, 0.6396], ["O", 0.6028, 0.9182, 0.5563], ["O", 0.3348, 0.0942, 0.0887], ["Ta", 0.9999, 0.2999, 0.3065], ["O", 0.9987, 0.1364, 0.3259], ["O", 0.1576, 0.1822, 0.96], ["Ta", 0.5565, 0.9136, 0.7151], ["O", 0.4707, 0.9391, 0.915], ["O", 0.0983, 0.4927, 0.8172], ["O", 0.1232, 0.5417, 0.5762], ["O", 0.597, 0.8423, 0.3358], ["O", 0.8529, 0.081, 0.9035], ["O", 0.4831, 0.5327, 0.7155], ["La", 0.038, 0.1296, 0.8174], ["O", 0.9538, 0.328, 0.8826], ["O", 0.2537, 0.9018, 0.0133], ["La", 0.4718, 0.3163, 0.4266], ["O", 0.1571, 0.2736, 0.7004], ["O", 0.6836, 0.6409, 0.4718], ["Ta", 0.5377, 0.3881, 0.8091], ["O", 0.2472, 0.0622, 0.7185], ["O", 0.6156, 0.26, 0.8887], ["Ta", 0.255, 0.1675, 0.5787], ["O", 0.1883, 0.0727, 0.4813]]}, "run_times": ["r²SCAN and HSE06 on the channel's crystal in our DFT code (8 atoms): 44 s on 16 vCPUs (Intel Xeon).", "melt, quench and vibrations of the glass with PET-MAD, 6 runs (95 atoms): 2,157 to 3,503 s each on 4 vCPUs (AMD EPYC).", "r²SCAN relaxation of the glass in our DFT code, 6 runs (95 atoms): 153 to 1,189 s each on 16 vCPUs (AMD EPYC, Intel Xeon).", "levels of the glass in our DFT code, once with HSE06 and twice with dielectric-dependent PBE0, 6 runs (95 atoms): 379 to 467 s each on 16 vCPUs (AMD EPYC, Intel Xeon).", "melt and quench of the insulator on the channel with PET-MAD, 10 runs (216 atoms): 802 to 1,340 s each on 16 vCPUs (AMD EPYC).", "r²SCAN relaxation of the stack in our DFT code, 10 runs (216 atoms): 286 to 861 s each on 16 vCPUs (AMD EPYC, Intel Xeon)."]}